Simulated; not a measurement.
{"formula": "K2IF5", "space_group": "P-1", "property": "relaxed structure and formation energy", "method": {"name": "r²SCAN", "program": "dft", "known_error": "On oxides and halides in our tests, it missed measured formation enthalpies by 0.07 eV per atom and volumes by 1% on average. Its competing phases and elements may have used any of our builds. Put on one zero, their energies agreed within 0.13 meV per atom in nine of ten, but about one magnetic run in fifty ended in another state."}, "notes": ["DFT took every step of the relaxation. No distortion of lower symmetry was looked for, except any that an order of spins or orbitals brings, so the crystal may be unstable against one.", "The values with spin–orbit coupling rest on a further run, with no atom moved. All the others leave it out.", "The hull is built from a list of measured and predicted phases of these elements, in the same method. Most of those were relaxed by a learned potential and then loosely by DFT, which in a few left the potential's cell as it was.", "A label such as F1 counts that element's sites, in the structure's order.", "The formation energy is relative to bcc K, solid I₂ and F₂ molecules.", "Our list of phases has no other structure of this formula, so none was compared.", "The gap of a halide in r²SCAN is typically 25 to 35% too narrow, by our tests."], "caution": "Some of these results are doubtful; see the notes after them.", "values": {"formation_energy_eV_per_atom": -2.235, "energy_above_hull_meV_per_atom": 37, "cohesive_energy_eV_per_atom": 3.15, "band_gap_eV": 3.46, "gap_is_direct": false, "least_direct_gap_eV": 3.62, "density_g_per_cm3": 3.2, "volume_Å3_per_atom": 19.48, "magnetic_order": "none", "formation_energy_with_spin_orbit_eV_per_atom": -2.235, "band_gap_with_spin_orbit_eV": 3.44, "least_direct_gap_with_spin_orbit_eV": 3.56, "dimensions_of_bonding": 3, "is_polar": false, "nearest_neighbours_Å": {"I–F": 2.03, "K–F": 2.55}, "neighbours": {"K": "7 F at 2.55 to 3.05 Å", "I": "4 F (2 at 2.03 and 2 at 2.05 Å) [IF₄ square, angles 86 to 94°]", "F1": "4 K (2 at 2.55 and 2 at 2.57 Å)", "F2": "1 I at 2.05 Å and 3 K (1 at 2.74, 1 at 2.78 and 1 at 3.05 Å)", "F3": "1 I at 2.03 Å and 2 K at 2.68 and 2.74 Å"}, "shortest_distances_of_other_pairs_Å": {"K–K": 3.38}, "lowest_mixture_of_other_formulas": [{"formula": "K2IF7", "space_group": "C2/c", "share_of_atoms": 0.75, "formation_energy_eV_per_atom": -2.247, "structure_is_from": "Alexandria"}, {"formula": "KF", "space_group": "Fm-3m", "share_of_atoms": 0.2, "formation_energy_eV_per_atom": -2.929, "structure_is_from": "the Materials Project"}, {"formula": "I2", "share_of_atoms": 0.05}], "energy_above_that_mixture_meV_per_atom": 37}, "structure": {"cell": {"a": 3.848, "b": 6.591, "c": 6.614, "alpha": 108.03, "beta": 92.15, "gamma": 100.76}, "sites": [["K", "2i", 0.4502, 0.3275, 0.6448], ["I", "1a", 0, 0, 0], ["F", "1g", 0, 0.5, 0.5], ["F", "2i", 0.1978, 0.9795, 0.2836], ["F", "2i", 0.3206, 0.2945, 0.0399]], "relaxed_in": "r²SCAN", "before_relaxation": {"source": "a calculated one from the Alexandria database", "space_group": "P1", "cell": {"a": 4.239, "b": 6.866, "c": 6.872, "alpha": 108.96, "beta": 95.62, "gamma": 100.24}, "sites": [["K", "1a", 0, 0, 0], ["K", "1a", 0.4047, 0.7461, 0.3985], ["I", "1a", 0.4551, 0.4078, 0.7753], ["F", "1a", 0.2729, 0.4045, 0.0422], ["F", "1a", 0.3747, 0.7066, 0.8137], ["F", "1a", 0.5378, 0.1153, 0.7539], ["F", "1a", 0.6223, 0.4097, 0.5089], ["F", "1a", 0.9211, 0.8684, 0.2833]]}}, "notes_on_the_results": {"notes": ["The crystal's relaxation began in space group P1 with 8 atoms in the primitive cell, and ended within 0.03 Å of the higher symmetry of space group P-1.", "Started from a learned potential's guess instead, DFT relaxes the crystal into another form, which isn't clearly lower.", "No moments survive from a start with parallel spins.", "The band gap is indirect, from Γ to a point near k = (0.34, 0.14, 0.3). The least direct gap lies at the zone-boundary point k = (0, 0.5, −0.5). Here k is in the reciprocal axes of the conventional cell."]}, "run_times": {"relaxation_and_ground_state": ["The learned potential PET-MAD, first guess at the structure, which DFT may not use (8 atoms): 16 s on 4 vCPUs (AMD EPYC).", "r²SCAN single point, 3 runs (8 atoms): from 12 s (45 k-points) to 18 s (60 k-points, spin-polarised) on 4 vCPUs (Intel Xeon), summing to 47 s.", "r²SCAN single point (8 atoms, 240 k-points): 15 s on 16 vCPUs (Intel Xeon).", "r²SCAN relaxation, 2 runs (8 atoms): 11 s (280 k-points, 2 steps) and 13 s (60 k-points, 12 steps) on 16 vCPUs (Intel Xeon).", "r²SCAN relaxation, 3 runs (8 atoms): from 8 s (45 k-points, 2 steps) to 27 s (60 k-points, 9 steps) on 4 vCPUs (Intel Xeon), summing to 62 s.", "r²SCAN single point with band energies (8 atoms, 60 k-points, bands at 245 k-points): 7 s on 16 vCPUs (Intel Xeon).", "r²SCAN single point with band energies, 2 runs (8 atoms, 60 k-points): 15 s (bands at 15 k-points) and 18 s (bands at 30 k-points) on 4 vCPUs (Intel Xeon).", "r²SCAN+SOC single point with band energies (8 atoms, 45 k-points, bands at 14 k-points): 5 s on 16 vCPUs (AMD EPYC).", "Together these used 24 vCPU-minutes."]}}